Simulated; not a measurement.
{"formula": "LiBa2AlO4", "space_group": "P2_1/m", "property": "electric field gradients and quadrupole couplings", "method": {"name": "r²SCAN", "program": "dft", "known_error": "In our tests on 74 crystals, 83 quadrupole couplings of various elements lay typically 10% from the measured ones, and within 25% four times in five, though small ones can be far off."}, "notes": ["The gradients are for atoms at rest. Vzz is the tensor's principal value of largest size. A coupling is the size of eQVzz/h, for the isotope's tabulated quadrupole moment Q (Stone, IAEA, INDC(NDS)-0833, 2021). A site's number counts its element's sites in the structure's order.", "The remaining notes are on the crystal's structure and ground state.", "The gap in r²SCAN is typically 20 to 30% too narrow, by our tests."], "structure": {"cell": {"a": 6.193, "b": 5.782, "c": 7.284, "beta": 110.59}, "sites": [["Li", "2e", 0.152, 0.25, 0.3677], ["Ba", "2e", 0.6896, 0.25, 0.4133], ["Ba", "2e", 0.7691, 0.25, 0.9444], ["Al", "2e", 0.2066, 0.25, 0.7887], ["O", "2e", 0.3753, 0.25, 0.0416], ["O", "2e", 0.3752, 0.25, 0.6299], ["O", "4f", 0.0201, 0.0085, 0.732]], "relaxed_in": "r²SCAN", "starting_structure": "a guess, made by putting other elements into another crystal's structure, and relaxing or resizing it with learned potentials"}, "values": {"sites": {"Li": {"Vzz_1e21_V_per_m2": 0.49, "asymmetry": 0.02, "isotope": "7Li", "quadrupole_coupling_size_MHz": 0.47, "highest_NQR_line_MHz": 0.235}, "Ba1": {"Vzz_1e21_V_per_m2": 6.52, "asymmetry": 0.06, "isotope": "137Ba", "quadrupole_coupling_size_MHz": 37.2, "highest_NQR_line_MHz": 18.6}, "Ba2": {"Vzz_1e21_V_per_m2": -4.67, "asymmetry": 0.05, "isotope": "137Ba", "quadrupole_coupling_size_MHz": 26.7, "highest_NQR_line_MHz": 13.3}, "Al": {"Vzz_1e21_V_per_m2": -0.84, "asymmetry": 0.39, "Vzz_axis": "towards a neighbouring O", "isotope": "27Al", "quadrupole_coupling_size_MHz": 2.97, "highest_NQR_line_MHz": 0.867}, "O1": {"Vzz_1e21_V_per_m2": 1.33, "asymmetry": 0.13, "isotope": "17O", "quadrupole_coupling_size_MHz": 0.823, "highest_NQR_line_MHz": 0.246}, "O2": {"Vzz_1e21_V_per_m2": 2.44, "asymmetry": 0.76, "isotope": "17O", "quadrupole_coupling_size_MHz": 1.51, "highest_NQR_line_MHz": 0.416}, "O3": {"Vzz_1e21_V_per_m2": 1.87, "asymmetry": 0.39, "isotope": "17O", "quadrupole_coupling_size_MHz": 1.16, "highest_NQR_line_MHz": 0.338}}}, "ground_state": {"method": "r²SCAN", "program": "dft", "energy_above_hull_meV_per_atom": 0, "magnetic_order": "none"}, "notes_on_the_results": {"notes": ["By Löwdin's projections, Al's p orbital along the axis of Vzz holds 0.45 electrons, and the two across it 0.45 each on average. These counts move charge from anions to cations, so they compare only between sites with like neighbours, and to about 0.03 electron. In our tests an imbalance of under 0.2 electron followed the gradient poorly."]}, "run_times": {"this_property": ["r²SCAN single point with electric field gradients (16 atoms, 160 k-points): 7 s on 16 vCPUs (AMD EPYC).", "r²SCAN single point (16 atoms, 160 k-points): 9 s on 16 vCPUs (AMD EPYC).", "Together these used 4.3 vCPU-minutes."]}}